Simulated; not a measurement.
{"formula": "MnSO4", "space_group": "Cmcm", "property": "relaxed structure and ground state", "method": {"name": "PBE0", "program": "dft", "in_general": "The crystal is relaxed with density functional theory in a plane-wave PAW code, using PBE0, a hybrid functional with a quarter of exact exchange, with spin. DFT starts from a learned potential's guess (PET-MAD or PET-OMat) where that lies near the starting structure, and from the starting structure too where the guess goes far. A few collinear magnetic orders are tried wherever a moment survives, and the relaxation keeps the starting symmetry unless such an order lowers it. All this is at 0 K, for perfectly ordered crystals, without zero-point energy, spin–orbit coupling, a Hubbard U or long-range dispersion forces. Here r²SCAN relaxes each crystal first and searches its magnetic orders. PBE0 then relaxes it again on a coarser k-mesh, and its energy is corrected to the usual mesh by the change that r²SCAN shows between the two. In HSE06, where we tested it, that leaves an error of about 2 meV per atom in an insulator, and up to 20 in a metal. Where both functionals give a crystal no moments and a gap of over 0.15 eV, and r²SCAN shows that the coarser mesh displaces its structure, that is corrected in the same way."}, "values": {"volume_Å3_per_atom": 12.3, "density_g_per_cm3": 3.4, "formation_energy_eV_per_atom": -1.729, "band_gap_eV": 6.74, "least_direct_gap_eV": 6.94, "magnetic_order": "antiferromagnetic", "net_spin_moment_μB_per_formula_unit": 0.0, "largest_atomic_spin_moment_μB": 4.24}, "structure": {"cell": {"a": 5.277, "b": 8.129, "c": 6.882}, "sites": [["Mn", "4a", 0, 0, 0], ["S", "4c", 0, 0.3494, 0.25], ["O", "8f", 0, 0.2503, 0.0738], ["O", "8g", 0.2296, 0.4564, 0.25]], "relaxed_in": "PBE0", "starting_structure": "a measured one from the Crystallography Open Database", "before_relaxation": {"space_group": "Cmcm", "cell": {"a": 5.267, "b": 8.046, "c": 6.848}, "sites": [["Mn", "4a", 0, 0, 0], ["S", "4c", 0, 0.35, 0.25], ["O", "8f", 0, 0.25, 0.058], ["O", "8g", 0.25, 0.469, 0.25]]}}, "measured": ["Measured at an unlisted temperature: a = 5.267 Å, b = 8.046 Å and c = 6.848 Å (Neues Jahrbuch für Mineralogie. Monatshefte, page 210, 1958; COD 1538523). The relaxed volume is 1.7% larger. In the measured cell, the relaxed fractional coordinates put every atom within 0.15 Å of its measured place. One S atom's 4 nearest O in the measured crystal lie at a mean of 1.58 Å, and in the relaxed one the same atoms lie at a mean of 1.47 Å. Either the calculation or the measurement may be at fault, since published coordinates are often much less sure than the cell."], "notes_on_the_results": {"notes": ["Relaxed MnSO₄: space group Cmcm, 12 atoms in the primitive cell, 12.30 Å³ per atom, 3.40 g/cm³", "Neighbours: Mn has 6 O (2 at 2.10 and 4 at 2.26 Å) [MnO₆ octahedron, angles 78 to 102°]. S has 4 O (2 at 1.46 and 2 at 1.49 Å). O1 has 1 S at 1.46 Å and 1 Mn at 2.10 Å (S–O–Mn 138°). O2 has 1 S at 1.49 Å and 2 Mn at 2.26 Å. The shortest Mn–Mn distance is 3.44 Å.", "Formation energy: −1.729 eV per atom, from antiferromagnetic δ-Mn (space group Im-3m, not its usual form), orthorhombic S₈ (space group Fddd) and O₂ molecules.", "Magnetism: antiferromagnetic, with no net moment. Spins are opposed in all of the Mn–Mn pairs at 3.44 Å and in none at 4.85 Å. The spins form alternating (001) layers, 3.4 Å apart. The moments within atomic spheres, whose radii are about 0.4 of each atom's shortest bond and so grow with it, are Mn ±4.24 μB. r²SCAN searched the magnetic orders from nine collinear starts, and its best with opposed spins was then relaxed in PBE0, as were parallel spins. In PBE0 it lies 6.0 meV per Mn below them. In r²SCAN itself, the best order with opposed spins lies 9.6 meV per Mn below parallel spins.", "r²SCAN had relaxed the crystal to 12.05 Å³ per atom.", "Band gap (PBE0): 6.74 eV, indirect, from a point near k = (0.29, 1, 0.5) to Γ. The least direct gap is 6.94 eV, at the zone-boundary point k = (0, 1, 0.5). On this structure r²SCAN's gap is 3.77 eV, from the zone-boundary point k = (0.5, 0.5, 0.5) to the zone-boundary point k = (0, 1, 0.5), and its least direct gap is 3.81 eV. Here k is in the reciprocal axes of the conventional cell."]}, "run_times": {"this_calculation": ["r²SCAN single point, 16 runs (spin-polarised): from 4 s (12 atoms, 24 k-points) to 14 s (12 atoms, 288 k-points) on 4 vCPUs (AMD EPYC), summing to 2.1 min.", "r²SCAN single point, 2 runs (12 atoms, 288 k-points, spin-polarised): 6 s each on 16 vCPUs (AMD EPYC).", "r²SCAN relaxation (12 atoms, 60 k-points, spin-polarised, 7 steps): 13 s on 4 vCPUs (AMD EPYC).", "r²SCAN relaxation (12 atoms, 288 k-points, spin-polarised, 5 steps): 16 s on 16 vCPUs (Intel Xeon).", "PBE0 single point, 2 runs (12 atoms, 24 k-points, spin-polarised): 11 s each on 16 vCPUs (AMD EPYC).", "PBEsol+U single point, 2 runs (12 atoms, 3×3×3 k-mesh, spin-polarised): 5 s each on 4 vCPUs (AMD EPYC).", "PBE0 single point, 2 runs (12 atoms, 24 k-points, spin-polarised): 35 to 53 s each on 16 vCPUs (Intel Xeon).", "PBE0 relaxation, 2 runs (12 atoms, 24 k-points, spin-polarised, 6 steps): 27 to 44 s each on 16 vCPUs.", "r²SCAN single point with band energies, 2 runs (12 atoms, 288 k-points, spin-polarised): 13 s (bands at 76 k-points) and 17 s (bands at 126 k-points) on 16 vCPUs (Intel Xeon).", "PBE0 single point with band energies (12 atoms, 48 k-points, bands at 4 k-points, spin-polarised): 47 s on 16 vCPUs (Intel Xeon).", "Together these used 86 vCPU-minutes."]}}